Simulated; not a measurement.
{"series": "Crystals of Ga2 with 4 ligands bound by 1 H, 2 ligands bound by 1 N to 2 metal atoms", "what_changes": "the ligands, or the crystal's form", "about": "These values are gathered from the members' own records, and the series may have further members that aren't given here. A pair of members is compared in the methods that have both. The methods disagree on it if two put it in opposite orders, each by more than any stated margin, and it's otherwise too close to tell if one is within that margin. Signs are counted likewise. A percentage is null where the mean size is within the margin. Agreement between methods doesn't show that they're right.", "quantities": [{"quantity": "the static energy of sublimation, in kJ/mol", "methods_and_checks": ["Plane-wave PAW DFT in VASP 6.6.1, at 520 eV, without spin–orbit coupling. rev-vdW-DF2 relaxed the crystal, with its cell and in its starting symmetry unless a mode at Γ proved clearly unstable, and the free molecule. r²SCAN-D4, r²SCAN+rVV10 and, in all but the dearest crystals, PBE0-D4 are single points on those structures. The compound is taken to stay this crystal and to evaporate whole: melting, other crystal forms, the loss of a ligand and decomposition weren't calculated, so a value doesn't show that it can be sublimed. In a check against measurements, rev-vdW-DF2 met our marks for enthalpies and temperatures, but missed our mark for changes between like compounds. They're mostly halides, carbonyls, cyclopentadienyls and β-diketonates, with no amide or alkoxide. Some vibrations, single points and gases' shapes were redone after its first scores. On 69 measured crystals the enthalpy's mean error was 13% in rev-vdW-DF2, 13% in r²SCAN-D4, 19% in r²SCAN+rVV10 and 11% in PBE0-D4, with biases of +8%, +3%, +17% and +3%. Part of that is the measurements', as two of one compound differ by 13% on average, in the 39 that have several. In rev-vdW-DF2 the change between 92 like pairs was off by 14 kJ/mol (81% of its mean size), with the right sign in 40 of the 53 changes of 10 kJ/mol or more. On 29, the kelvins at which a measured pressure is reached were off by 8%, 12%, 8% and 12%, in that order of methods, and the pressures by a mean 1.0, 1.6, 1.0 and 1.7 powers of ten. For the 16 metal-organics, hypothetical packings included, log10 of the calculated pressure over the measured one averaged +1.2, +1.9, +0.1 and +2.4, and 9 M(acac)3's entropies of sublimation were 12 to 20% too high, which r²SCAN+rVV10's high enthalpies offset. Hypothetical packings were off by 24% in 25 enthalpies and 15% in 6 temperatures, in rev-vdW-DF2. The worst temperature, ZrBr4's, was off by -44%."], "members": [{"member": "Ga2(C2H7N2)2H4 (C2H7N2 is CN(C)[NH-]) in Cc, COD 7110886", "rev-vdW-DF2": 97.1, "r²SCAN-D4": 98.0, "r²SCAN+rVV10": 103.9, "PBE0-D4": 104.7}, {"member": "Ga2(NEt2)2H4 (NEt2 is CC[N-]CC) in P2_1/c, hypothetical, packed as its analogue in COD 2108351", "rev-vdW-DF2": 91.2, "r²SCAN-D4": 84.1, "r²SCAN+rVV10": 90.5, "PBE0-D4": 89.9}, {"member": "Ga2(NHtBu)2H4 (NHtBu is CC(C)(C)[NH-]) in Pccn, COD 7000102", "rev-vdW-DF2": 95.3, "r²SCAN-D4": 88.5, "r²SCAN+rVV10": 94.6, "PBE0-D4": 95.2}, {"member": "Ga2(C5H10N)2H4 (C5H10N is C1CC[N-]CC1) in P2_1/c, COD 7012290", "note": "Free Ga2(C5H10N)2H4 has 1 mode under 15 cm⁻¹ in size. Unless it's only a group's turning, such a mode swings too far in the harmonic model, and each may overstate the pressure two to four times.", "rev-vdW-DF2": 102.4, "r²SCAN-D4": 96.1, "r²SCAN+rVV10": 104.5, "PBE0-D4": 101.9}, {"member": "Ga2(NiPr2)2H4 (NiPr2 is CC(C)[N-]C(C)C) in C2/c, hypothetical, packed as its analogue in COD 1515604", "note": "Free Ga2(NiPr2)2H4 has 1 mode under 15 cm⁻¹ in size. Unless it's only a group's turning, such a mode swings too far in the harmonic model, and each may overstate the pressure two to four times.", "rev-vdW-DF2": 117.7, "r²SCAN-D4": 107.3, "r²SCAN+rVV10": 119.2, "PBE0-D4": 106.7}, {"member": "Ga2(C7H17N2)2H4 (C7H17N2 is CN(C)CC(C)(C)C[NH-]) in P2_1/c, COD 4319185", "rev-vdW-DF2": 134.4, "r²SCAN-D4": 123.8, "r²SCAN+rVV10": 140.2, "PBE0-D4": 124.7}], "agreement": {"margin": 2.0, "all methods": {"on_each_member's_sign": {"agree": 6, "disagree": 0}, "on_each_pair's_order": {"agree": 12, "disagree": 1, "too_close_to_tell": 2}}, "r²SCAN-D4 against rev-vdW-DF2": {"on_each_member's_sign": {"agree": 6, "disagree": 0}, "on_each_pair's_order": {"agree": 13, "disagree": 0, "too_close_to_tell": 2}, "mean_difference": -6.72, "mean_absolute_difference_as_percent_of_the_mean_size": 6.6, "mean_absolute_difference_in_changes_between_members_as_percent_of_their_mean_size": 24.3}, "r²SCAN+rVV10 against rev-vdW-DF2": {"on_each_member's_sign": {"agree": 6, "disagree": 0}, "on_each_pair's_order": {"agree": 13, "disagree": 0, "too_close_to_tell": 2}, "mean_difference": 2.47, "mean_absolute_difference_as_percent_of_the_mean_size": 2.8, "mean_absolute_difference_in_changes_between_members_as_percent_of_their_mean_size": 20.0}, "PBE0-D4 against rev-vdW-DF2": {"on_each_member's_sign": {"agree": 6, "disagree": 0}, "on_each_pair's_order": {"agree": 12, "disagree": 1, "too_close_to_tell": 2}, "mean_difference": -2.5, "mean_absolute_difference_as_percent_of_the_mean_size": 4.7, "mean_absolute_difference_in_changes_between_members_as_percent_of_their_mean_size": 42.5}}}, {"quantity": "the temperature at which the crystal's vapour pressure is 133 Pa, in K", "methods_and_checks": ["Plane-wave PAW DFT in VASP 6.6.1, at 520 eV, without spin–orbit coupling. rev-vdW-DF2 relaxed the crystal, with its cell and in its starting symmetry unless a mode at Γ proved clearly unstable, and the free molecule. r²SCAN-D4, r²SCAN+rVV10 and, in all but the dearest crystals, PBE0-D4 are single points on those structures. The compound is taken to stay this crystal and to evaporate whole: melting, other crystal forms, the loss of a ligand and decomposition weren't calculated, so a value doesn't show that it can be sublimed. Every method shares rev-vdW-DF2's harmonic vibrations. The crystal has no thermal expansion or disorder, which overstates the entropy of sublimation and the pressure. The gas is ideal, with one conformer and any mirror image. Above its melting point the real pressure is the liquid's, which is lower. In a check against measurements, rev-vdW-DF2 met our marks for enthalpies and temperatures, but missed our mark for changes between like compounds. They're mostly halides, carbonyls, cyclopentadienyls and β-diketonates, with no amide or alkoxide. Some vibrations, single points and gases' shapes were redone after its first scores. On 69 measured crystals the enthalpy's mean error was 13% in rev-vdW-DF2, 13% in r²SCAN-D4, 19% in r²SCAN+rVV10 and 11% in PBE0-D4, with biases of +8%, +3%, +17% and +3%. Part of that is the measurements', as two of one compound differ by 13% on average, in the 39 that have several. In rev-vdW-DF2 the change between 92 like pairs was off by 14 kJ/mol (81% of its mean size), with the right sign in 40 of the 53 changes of 10 kJ/mol or more. On 29, the kelvins at which a measured pressure is reached were off by 8%, 12%, 8% and 12%, in that order of methods, and the pressures by a mean 1.0, 1.6, 1.0 and 1.7 powers of ten. For the 16 metal-organics, hypothetical packings included, log10 of the calculated pressure over the measured one averaged +1.2, +1.9, +0.1 and +2.4, and 9 M(acac)3's entropies of sublimation were 12 to 20% too high, which r²SCAN+rVV10's high enthalpies offset. Hypothetical packings were off by 24% in 25 enthalpies and 15% in 6 temperatures, in rev-vdW-DF2. The worst temperature, ZrBr4's, was off by -44%."], "members": [{"member": "Ga2(C2H7N2)2H4 (C2H7N2 is CN(C)[NH-]) in Cc, COD 7110886", "rev-vdW-DF2": 346.0, "r²SCAN-D4": 349.0, "r²SCAN+rVV10": 371.0, "PBE0-D4": 374.0}, {"member": "Ga2(C5H10N)2H4 (C5H10N is C1CC[N-]CC1) in P2_1/c, COD 7012290", "note": "Free Ga2(C5H10N)2H4 has 1 mode under 15 cm⁻¹ in size. Unless it's only a group's turning, such a mode swings too far in the harmonic model, and each may overstate the pressure two to four times.", "rev-vdW-DF2": 372.0, "r²SCAN-D4": 348.0, "r²SCAN+rVV10": 381.0, "PBE0-D4": 371.0}, {"member": "Ga2(NiPr2)2H4 (NiPr2 is CC(C)[N-]C(C)C) in C2/c, hypothetical, packed as its analogue in COD 1515604", "note": "Free Ga2(NiPr2)2H4 has 1 mode under 15 cm⁻¹ in size. Unless it's only a group's turning, such a mode swings too far in the harmonic model, and each may overstate the pressure two to four times.", "rev-vdW-DF2": 417.0, "r²SCAN-D4": 386.0, "r²SCAN+rVV10": 431.0, "PBE0-D4": 384.0}], "agreement": {"margin": 5.0, "all methods": {"on_each_member's_sign": {"agree": 3, "disagree": 0}, "on_each_pair's_order": {"agree": 2, "disagree": 0, "too_close_to_tell": 1}}, "r²SCAN-D4 against rev-vdW-DF2": {"on_each_member's_sign": {"agree": 3, "disagree": 0}, "on_each_pair's_order": {"agree": 2, "disagree": 0, "too_close_to_tell": 1}, "mean_difference": -17.3, "mean_absolute_difference_as_percent_of_the_mean_size": 5.1, "mean_absolute_difference_in_changes_between_members_as_percent_of_their_mean_size": 47.9}, "r²SCAN+rVV10 against rev-vdW-DF2": {"on_each_member's_sign": {"agree": 3, "disagree": 0}, "on_each_pair's_order": {"agree": 3, "disagree": 0}, "mean_difference": 16.0, "mean_absolute_difference_as_percent_of_the_mean_size": 4.2, "mean_absolute_difference_in_changes_between_members_as_percent_of_their_mean_size": 22.5}, "PBE0-D4 against rev-vdW-DF2": {"on_each_member's_sign": {"agree": 3, "disagree": 0}, "on_each_pair's_order": {"agree": 2, "disagree": 0, "too_close_to_tell": 1}, "mean_difference": -2.0, "mean_absolute_difference_as_percent_of_the_mean_size": 5.5, "mean_absolute_difference_in_changes_between_members_as_percent_of_their_mean_size": 85.9}}}]}